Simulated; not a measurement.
{"formula": "FePt3", "space_group": "Pm-3m", "property": "relaxed structure and ground state", "method": {"name": "LAK", "program": "VASP 6.6.1", "in_general": "The crystal is relaxed with density functional theory in VASP, a plane-wave PAW code, using LAK, a meta-GGA functional, with spin. DFT starts from a learned potential's guess (PET-MAD or PET-OMat) where that lies near the starting structure, and from the starting structure too where the guess goes far. A few collinear magnetic orders are tried wherever a moment survives, and the relaxation keeps the starting symmetry unless such an order lowers it. All this is at 0 K, for perfectly ordered crystals, without zero-point energy, spin–orbit coupling, a Hubbard U or long-range dispersion forces. VASP gives the energies, forces and stresses, and our own optimiser moves the atoms and the cell, with the stress corrected for the finite cutoff."}, "values": {"volume_Å3_per_atom": 15.4, "density_g_per_cm3": 17.28, "formation_energy_eV_per_atom": -0.317, "band_gap_eV": 0.0, "magnetic_order": "ferromagnetic", "net_spin_moment_μB_per_formula_unit": 5.08, "largest_atomic_spin_moment_μB": 3.66}, "structure": {"cell": {"a": 3.949}, "sites": [["Fe", "1a", 0, 0, 0], ["Pt", "3c", 0, 0.5, 0.5]], "relaxed_in": "LAK", "starting_structure": "a measured one from the Crystallography Open Database", "before_relaxation": {"space_group": "Pm-3m", "cell": {"a": 3.864}, "sites": [["Fe", "1a", 0, 0, 0], ["Pt", "3c", 0, 0.5, 0.5]]}}, "measured": ["Measured at an unlisted temperature: a = 3.864 Å (The Canadian Mineralogist 13, 117, 1975; COD 9013737). The relaxed volume is 6.8% larger."], "notes_on_the_results": {"notes": ["Relaxed FePt₃: space group Pm-3m, 4 atoms in the primitive cell, 15.40 Å³ per atom, 17.28 g/cm³", "Neighbours: Fe has 12 Pt at 2.79 Å [cuboctahedron]. Pt has 4 Fe at 2.79 Å and 8 Pt at 2.79 Å [cuboctahedron]. The shortest Fe–Fe distance is 3.95 Å.", "Formation energy: −0.317 eV per atom, from ferromagnetic bcc Fe (space group Im-3m) and fcc Pt (space group Fm-3m, ferromagnetic in LAK, unlike the real metal).", "Magnetism: ferromagnetic, with a net moment of 5.08 μB per formula unit (μ₀M = 0.961 T). The moments within atomic spheres, whose radii are about 0.4 of each atom's shortest bond and so grow with it, are Fe 3.66, Pt 0.60 μB.", "This is the lowest state found from seven collinear starts. On the structure relaxed from parallel spins, rougher runs with fewer k-points give the states these energies in meV per Fe, by the share of Fe–Fe pairs that are opposed: parallel, 0; 1/6 at 3.95 Å, +93; 1/3 at 3.95 Å, +107; 2/3 at 3.95 Å, +113; all at 3.95 Å, +168. With each relaxed and with the full k-points, the best other state lies 94 meV per Fe higher. The list leaves out the state without moments, which lies at +2914.", "Band gap (LAK): none, so it is a metal. The density of states at the Fermi level, averaged over about 0.1 eV, is 0.50 per eV per atom. Its spin polarisation is 27%, in favour of the minority spin."]}, "run_times": {"this_calculation": ["VASP, LAK single point, 9 runs (light settings): from 85 s (4 atoms, 5×5×5 k-mesh, spin-polarised) to 8.3 min (8 atoms, 216 k-points, spin-polarised) on 4 vCPUs (AMD EPYC), summing to 36 min.", "VASP, LAK single point, 2 runs (spin-polarised): 5.9 min (8 atoms, 384 k-points) and 23 min (16 atoms, 128 k-points, light settings) on 16 vCPUs (AMD EPYC).", "The learned potential PET-OMat, finite-difference Hessian to precondition DFT's relaxation, 3 runs: from 10 s (4 atoms) to 15 s (8 atoms) on 4 vCPUs (AMD EPYC), summing to 35 s.", "VASP, LAK relaxation (4 atoms, 500 k-points, spin-polarised, 4 steps): 7.5 min on 4 vCPUs (AMD EPYC).", "VASP, LAK relaxation, 2 runs (spin-polarised): 6.1 min (4 atoms, 2,048 k-points, 3 steps) and 9.5 min (8 atoms, 192 k-points, 4 steps) on 16 vCPUs (AMD EPYC).", "VASP, LAK single point with band energies (4 atoms, 2,048 k-points, bands at 100 k-points, spin-polarised): 3.0 min on 16 vCPUs (Intel Xeon).", "Together these used 16 vCPU-hours."]}}